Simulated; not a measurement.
{"material": "amorphous SiO₂/largely crystalline HfO₂ with an oxide layer of 50% Ac and 50% Ce, at 3.6×10¹⁴ cations/cm²", "family": "thinner and thicker dipole layers between amorphous silica and largely crystalline hafnia", "design": {"dopant": "Ce", "codopant": "Ac", "share": 50, "cations": 4}, "added_cations_1e14_per_cm2": {"Ac": 1.81, "Ce": 1.81}, "method": "Learned potentials made this structure. NEP89 quenched the two films, and PET-MAD relaxed them, and then, with every mass set to 25 u, melted the middle of the stack at 5000 K, held it at 3200 K for 4.5 ps, cooled it to 1400 K in 9 ps and then to 100 K, and relaxed it. r²SCAN at 500 eV (PAW, Γ point, dipole correction) then relaxed it for up to 12 steps, towards 0.12 eV/Å. Atoms tagged 0 stayed where the potentials put them, and those tagged 2 moved as one body. The undoped stacks' and crystalline oxides' values were calculated beforehand in the DFT code, with the same PAW files. A threshold shift is the vacuum step of a blank, which is the same stack with a layer of HfO₂, less this stack's. The blank's layer has as many cations as this one. What HSE06 adds to the blank is taken from a blank with eight. No cell was tested for whether bonds still join the silica to the hafnia.", "check_against_measurements": "At this dose the method failed its check. With La, Al and Y, mean shifts from the blank were 0.165 V off, where predicting no shift gives 0.166, though the three came out in the measured order. From the stack with no layer, which wasn't the check's zero, they were 0.05 V off. The measured values were interpolated or scaled from other doses, and the other elements and quantities are unchecked at this one. No measured shift was compared for Ac. No measured shift was compared for Ce.", "limits": "There is no silicon channel, gate metal or fixed charge, and the layer was put at the interface by hand. The potentials have no explicit long-range electrostatics. PET-MAD's energies favour large dipoles more than r²SCAN's do, so it probably exaggerates differences between layers. The slab's free faces can set its gap. The melt's height is fixed by an assumed volume for each oxide, which the added thickness mostly repeats.", "note": "This is one small glass. Its step scatters from glass to glass by 0.6 to 1.2 V, depending on the layer, so only the mean of many is a prediction. A state's shares are as the DFT code divides it among the atoms, and another division would give other shares.", "zero_of_the_shifts": "The blank only adds HfO₂ to HfO₂, which should shift nothing, yet its vacuum step lies 0.21 ± 0.05 V from that of the stack with no layer, for an unknown cause. So the zero of these shifts is unsure by about that much, and those from the blank were mostly more negative than the measured ones.", "threshold_shift_of_all_cells_V": {"mean": -0.385, "standard_error": 0.079, "cells": 124, "mean_from_the_stack_with_no_layer": -0.179}, "r2SCAN": {"vacuum_step_hafnia_less_silica_eV": -0.44, "slab_gap_eV": 2.165, "highest_filled_state_shares": {"O": 0.94, "Si": 0.0, "Hf": 0.04, "Ac": 0.01, "Ce": 0.01}, "lowest_empty_state_shares": {"O": 0.03, "Si": 0.0, "Hf": 0.0, "Ac": 0.0, "Ce": 0.96}, "threshold_shift_V": -0.889, "largest_force_left_eV_per_angstrom": 0.118, "dopants": {"Ac": {"effective_coordination_number": 5.79, "oxygen_bond_angstrom": 2.526, "share_of_its_oxygens_on_Si": 0.25, "share_of_its_oxygens_on_Hf": 0.58}, "Ce": {"effective_coordination_number": 3.26, "oxygen_bond_angstrom": 2.116, "share_of_its_oxygens_on_Si": 0.14, "share_of_its_oxygens_on_Hf": 0.57}}, "Si_O_Si_bridges": 46, "oxygens_on_one_Si": 4, "O_O_bonds": 0}, "structure_from_the_learned_potentials": {"cell_angstrom": [10.5, 10.5, 28.0], "elements": "O Si O O Si O O O Si O O O Si Si O O Si O O Si Si Si O O O O O O O Si Si O O Si O Si Si O Si O O O O O O O Si O O Si O Si O Si O Si O O O Si O O O Si O O Si Si O O O O O O Hf O O Hf O Hf O Hf O O Hf O O O O O O Hf O O Hf Hf O O Hf O Hf O O O O O O Hf Hf Hf O Hf O Hf Hf O Hf O O O O Hf O O O Hf Hf O O Hf O O O Hf O O Hf O O O Hf O O O O Ac O Ac O O Ce O Ce O O", "tags": "11101001111001111000000001101101110011010000100011111010011010010000101122212222121121212211212111112211211111222112112211221221122212111222122111111111111", "positions_angstrom": [[0.891, 9.219, 11.864], [10.387, 10.429, 11.253], [5.982, 6.193, 9.074], [5.727, 4.44, 7.29], [4.094, 8.359, 11.538], [9.86, 3.636, 5.89], [4.069, 10.345, 7.629], [6.574, 10.237, 11.211], [1.852, 2.903, 13.338], [6.948, 3.973, 9.732], [5.51, 8.175, 12.346], [3.89, 1.062, 5.286], [5.192, 7.603, 6.074], [6.203, 1.242, 10.863], [0.887, 4.915, 9.966], [3.245, 5.745, 9.123], [1.662, 6.105, 9.187], [2.062, 2.992, 5.639], [9.553, 6.292, 6.048], [6.739, 4.906, 8.447], [4.602, 10.347, 6.083], [10.162, 10.208, 6.516], [0.714, 2.523, 7.826], [4.682, 3.587, 5.202], [3.867, 2.398, 7.545], [7.598, 7.962, 10.599], [2.354, 1.575, 12.415], [0.279, 1.008, 5.719], [9.029, 2.462, 9.208], [8.478, 8.652, 9.382], [3.622, 2.554, 5.925], [9.862, 0.644, 12.562], [4.928, 1.687, 11.792], [7.012, 8.82, 11.891], [6.201, 0.14, 6.251], [4.479, 6.776, 8.918], [1.318, 7.66, 11.578], [0.495, 1.096, 10.251], [4.22, 1.172, 8.571], [3.201, 1.178, 9.838], [7.399, 4.626, 5.314], [4.439, 8.884, 5.376], [8.222, 4.952, 7.761], [5.248, 6.187, 5.28], [5.697, 1.336, 9.302], [1.017, 6.368, 7.756], [5.783, 4.693, 5.697], [9.318, 7.638, 8.384], [0.324, 6.428, 12.03], [0.192, 4.892, 11.433], [3.668, 9.914, 11.721], [3.483, 0.998, 11.431], [6.645, 3.306, 14.135], [8.778, 4.847, 6.214], [7.816, 9.101, 13.231], [7.301, 9.563, 6.754], [8.658, 9.953, 5.975], [0.879, 2.263, 14.424], [2.85, 7.486, 12.134], [10.303, 7.266, 7.14], [7.506, 2.14, 11.318], [10.142, 0.188, 8.07], [4.367, 7.405, 7.445], [8.237, 3.257, 10.365], [7.586, 9.566, 8.356], [0.325, 8.695, 6.486], [10.347, 1.604, 8.837], [0.586, 2.57, 6.211], [9.167, 4.268, 11.248], [6.732, 8.081, 6.351], [9.393, 9.602, 10.302], [4.347, 7.978, 9.997], [8.715, 9.381, 20.784], [5.215, 6.658, 20.983], [1.716, 8.132, 22.369], [5.174, 10.436, 17.197], [3.457, 1.736, 22.792], [10.462, 0.296, 21.262], [5.208, 4.129, 20.786], [10.462, 5.545, 21.269], [3.576, 5.314, 19.153], [5.217, 8.132, 22.373], [5.048, 7.79, 16.927], [10.417, 8.58, 14.605], [6.963, 0.294, 21.27], [3.298, 7.984, 18.696], [6.961, 1.734, 22.798], [1.412, 2.385, 17.534], [10.465, 9.427, 22.736], [1.713, 6.658, 20.981], [2.082, 5.303, 17.011], [8.539, 4.103, 18.495], [1.712, 1.408, 20.977], [9.943, 0.428, 15.41], [8.709, 2.881, 22.374], [1.67, 9.178, 18.748], [3.448, 0.034, 19.117], [6.845, 10.491, 19.144], [7.029, 1.148, 17.476], [8.646, 10.205, 17.313], [1.71, 2.88, 22.37], [6.968, 9.428, 22.746], [8.809, 7.734, 16.941], [1.737, 10.324, 17.015], [3.465, 6.988, 22.792], [5.371, 2.438, 17.046], [3.543, 2.84, 18.718], [5.342, 3.865, 18.645], [10.427, 1.034, 17.285], [3.634, 6.385, 17.472], [10.462, 1.733, 22.794], [3.463, 5.545, 21.267], [8.714, 6.658, 20.982], [3.419, 1.278, 17.396], [1.795, 4.089, 18.564], [8.712, 1.411, 20.98], [8.665, 9.072, 15.314], [2.941, 9.045, 14.592], [3.467, 9.43, 22.744], [10.466, 6.986, 22.797], [0.141, 7.987, 18.838], [8.823, 8.804, 18.716], [5.22, 9.379, 20.787], [5.213, 1.407, 20.984], [6.91, 5.291, 19.124], [8.716, 8.132, 22.37], [6.962, 5.543, 21.271], [10.425, 4.747, 19.01], [7.009, 2.719, 18.88], [3.462, 0.294, 21.267], [6.953, 4.176, 22.747], [1.719, 9.379, 20.783], [6.935, 7.932, 18.688], [5.209, 2.882, 22.372], [5.162, 5.137, 16.953], [0.005, 0.11, 19.107], [5.198, 9.084, 18.673], [8.704, 4.131, 20.789], [6.967, 6.984, 22.798], [1.71, 4.129, 20.787], [7.026, 6.703, 16.97], [10.455, 4.176, 22.743], [3.458, 4.179, 22.744], [3.683, 1.363, 15.376], [3.152, 3.74, 13.762], [5.247, 9.445, 14.889], [8.906, 2.369, 17.281], [8.785, 2.126, 14.07], [6.995, 7.794, 15.28], [8.063, 4.998, 16.817], [4.887, 3.246, 14.954], [1.433, 7.51, 9.969], [1.321, 10.154, 14.382], [0.908, 3.853, 12.397], [7.2, 0.559, 15.376]]}, "structure_after_r2SCAN": {"cell_angstrom": [10.5, 10.5, 28.0], "elements": "O Si O O Si O O O Si O O O Si Si O O Si O O Si Si Si O O O O O O O Si Si O O Si O Si Si O Si O O O O O O O Si O O Si O Si O Si O Si O O O Si O O O Si O O Si Si O O O O O O Hf O O Hf O Hf O Hf O O Hf O O O O O O Hf O O Hf Hf O O Hf O Hf O O O O O O Hf Hf Hf O Hf O Hf Hf O Hf O O O O Hf O O O Hf Hf O O Hf O O O Hf O O Hf O O O Hf O O O O Ac O Ac O O Ce O Ce O O", "tags": "11101001111001111000000001101101110011010000100011111010011010010000101122212222121121212211212111112211211111222112112211221221122212111222122111111111111", "positions_angstrom": [[0.892, 9.179, 11.816], [10.367, 10.401, 11.251], [5.977, 6.189, 9.073], [5.727, 4.44, 7.29], [4.046, 8.32, 11.494], [9.86, 3.636, 5.89], [4.069, 10.345, 7.629], [6.545, 10.179, 11.2], [1.772, 2.8, 13.339], [6.941, 3.96, 9.72], [5.472, 8.076, 12.262], [3.89, 1.062, 5.286], [5.192, 7.603, 6.074], [6.188, 1.194, 10.857], [0.901, 4.87, 9.952], [3.248, 5.738, 9.117], [1.659, 6.078, 9.185], [2.062, 2.992, 5.639], [9.553, 6.292, 6.048], [6.739, 4.906, 8.447], [4.602, 10.347, 6.083], [10.162, 10.208, 6.516], [0.714, 2.523, 7.826], [4.682, 3.587, 5.202], [3.867, 2.398, 7.545], [7.568, 7.908, 10.529], [2.308, 1.512, 12.38], [0.279, 1.008, 5.719], [9.014, 2.448, 9.179], [8.471, 8.639, 9.369], [3.622, 2.554, 5.925], [9.831, 0.563, 12.57], [4.897, 1.636, 11.77], [6.974, 8.732, 11.828], [6.201, 0.14, 6.251], [4.479, 6.776, 8.918], [1.28, 7.608, 11.557], [0.471, 1.083, 10.255], [4.22, 1.172, 8.571], [3.184, 1.129, 9.82], [7.399, 4.626, 5.314], [4.439, 8.884, 5.376], [8.222, 4.952, 7.761], [5.248, 6.187, 5.28], [5.694, 1.321, 9.292], [1.017, 6.368, 7.756], [5.783, 4.693, 5.697], [9.318, 7.638, 8.384], [0.294, 6.374, 12.0], [0.185, 4.834, 11.414], [3.63, 9.866, 11.742], [3.451, 0.949, 11.415], [6.553, 2.99, 14.124], [8.778, 4.847, 6.214], [7.792, 8.915, 13.167], [7.301, 9.563, 6.754], [8.658, 9.953, 5.975], [0.804, 2.141, 14.409], [2.828, 7.405, 12.065], [10.303, 7.266, 7.14], [7.486, 2.091, 11.282], [10.142, 0.188, 8.07], [4.367, 7.405, 7.445], [8.218, 3.219, 10.355], [7.586, 9.566, 8.356], [0.325, 8.695, 6.486], [10.347, 1.604, 8.837], [0.586, 2.57, 6.211], [9.159, 4.236, 11.208], [6.732, 8.081, 6.351], [9.371, 9.58, 10.298], [4.314, 8.012, 9.944], [8.659, 8.835, 20.677], [5.159, 6.112, 20.877], [1.66, 7.586, 22.262], [5.102, 9.968, 17.12], [3.401, 1.19, 22.686], [10.406, -0.25, 21.156], [5.152, 3.582, 20.68], [10.406, 4.998, 21.163], [3.535, 4.84, 19.03], [5.161, 7.585, 22.267], [5.038, 7.301, 16.798], [10.418, 8.304, 14.429], [6.907, -0.252, 21.164], [3.246, 7.493, 18.539], [6.905, 1.188, 22.691], [1.336, 1.917, 17.504], [10.409, 8.881, 22.63], [1.657, 6.111, 20.874], [2.039, 4.81, 16.888], [8.489, 3.651, 18.383], [1.656, 0.862, 20.87], [9.941, 0.086, 15.351], [8.653, 2.334, 22.267], [1.617, 8.668, 18.639], [3.388, -0.474, 19.023], [6.788, 9.975, 19.041], [6.963, 0.68, 17.394], [8.613, 9.776, 17.231], [1.654, 2.334, 22.264], [6.912, 8.881, 22.64], [8.792, 7.337, 16.774], [1.66, 9.877, 16.939], [3.409, 6.442, 22.686], [5.29, 1.953, 16.978], [3.481, 2.37, 18.632], [5.291, 3.39, 18.542], [10.367, 0.569, 17.252], [3.594, 5.883, 17.33], [10.406, 1.187, 22.687], [3.407, 4.999, 21.161], [8.658, 6.112, 20.876], [3.351, 0.807, 17.339], [1.738, 3.627, 18.463], [8.656, 0.865, 20.874], [8.674, 8.732, 15.168], [2.887, 8.71, 14.519], [3.411, 8.884, 22.638], [10.41, 6.439, 22.691], [0.094, 7.476, 18.709], [8.791, 8.332, 18.596], [5.164, 8.832, 20.681], [5.157, 0.861, 20.877], [6.848, 4.784, 19.027], [8.66, 7.585, 22.264], [6.906, 4.997, 21.165], [10.372, 4.281, 18.931], [6.968, 2.245, 18.766], [3.406, -0.252, 21.16], [6.897, 3.63, 22.641], [1.663, 8.833, 20.677], [6.914, 7.443, 18.538], [5.153, 2.336, 22.266], [5.108, 4.63, 16.816], [-0.061, -0.428, 19.031], [5.156, 8.575, 18.558], [8.648, 3.584, 20.683], [6.911, 6.438, 22.692], [1.654, 3.583, 20.68], [7.03, 6.307, 16.773], [10.399, 3.63, 22.637], [3.402, 3.633, 22.638], [3.519, 0.952, 15.307], [3.082, 3.581, 13.844], [5.221, 9.066, 14.817], [8.873, 1.94, 17.179], [8.786, 1.966, 14.243], [7.001, 7.399, 15.101], [8.06, 4.579, 16.707], [4.799, 2.859, 14.925], [1.394, 7.481, 9.948], [1.347, 9.925, 14.332], [0.895, 3.798, 12.382], [7.156, 0.185, 15.348]]}, "run_times": ["melt and quench of 2 cells with the learned potential PET-MAD, 64 runs (155 atoms): 1,849 to 4,348 s each on 4 vCPUs (AMD EPYC, Intel Xeon).", "r²SCAN relaxation, 128 runs (155 atoms): 403 to 8,822 s each on 16 vCPUs (AMD EPYC, Intel Xeon).", "HSE06 single point, 4 runs (155 atoms): 722 to 1,228 s each on 16 vCPUs (AMD EPYC, Intel Xeon)."]}